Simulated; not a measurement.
{"formula": "CrNi6Cu", "space_group": "P4/mmm", "property": "Bader charges", "method": {"name": "r²SCAN, with Bader's analysis of the density", "program": "our DFT code", "known_error": "In our tests on over 100 crystals, our DFT code's and VASP's mean charges of an element differed by 0.01 e in the median, and by about 0.3 e at most, in perchlorates, where our DFT code's match a calculation with all the electrons."}, "notes": ["Sites are numbered by element in the order of the structure's list, and are given only where an element's atoms differ by 0.05 e or more.", "A Bader charge is not an oxidation state: in a salt it's usually smaller, and in an alloy it also counts how the atoms share the space.", "Our own script averages the atoms' charges, and gives any maximum of the density on a bond between two like atoms of a non-metal or metalloid to those atoms.", "Electrons between the atoms, as in an electride, count as an atom's unless the density has a maximum there.", "The remaining notes are on the crystal's structure and ground state.", "r²SCAN puts the magnetic metals Cr, Fe and Co too low in energy beside many of their compounds, so one that has been made can seem unstable, most of all where that element is among its competing phases.", "r²SCAN can give a metal moments that are too large, or that the real one lacks, and can choose the wrong order."], "values": {"mean_charges_e": {"Cr": 0.87, "Ni": -0.15, "Cu": 0.02}, "charges_of_unlike_sites_e": {"Ni1": -0.27, "Ni2": 0.0, "Ni3": -0.15}, "mean_basin_volumes_Å3": {"Cr": 9.6, "Ni": 11.1, "Cu": 10.6}}, "structure": {"cell": {"a": 3.513, "c": 7.011}, "sites": [["Cr", "1a", 0, 0, 0], ["Ni", "1c", 0.5, 0.5, 0], ["Ni", "1d", 0.5, 0.5, 0.5], ["Ni", "4i", 0, 0.5, 0.2509], ["Cu", "1b", 0, 0, 0.5]], "relaxed_in": "r²SCAN", "starting_structure": "a calculated one from the Alexandria database"}, "ground_state": {"method": "r²SCAN", "program": "our DFT code", "energy_above_hull_meV_per_atom": 31, "magnetic_order": "ferrimagnetic"}, "run_times": {"this_property": ["Our DFT code, r²SCAN single point with Bader charges (8 atoms, 1,024 k-points, spin-polarised): 1.7 min on 4 vCPUs (AMD EPYC)."]}}